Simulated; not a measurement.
{"formula": "Rb3Sc2HfTe6", "space_group": "C2/m", "property": "relaxed structure and formation energy", "method": {"name": "r²SCAN+rVV10", "program": "dft"}, "notes": ["A learned potential took the relaxation's first steps, and DFT finished it. No distortion of lower symmetry was looked for, except any that an order of spins or orbitals brings, so the crystal may be unstable against one.", "The values with spin–orbit coupling rest on a further run, with no atom moved. All the others leave it out.", "The hull is built from a list of measured and predicted phases of these elements, in the same method. Most of those were relaxed by a learned potential and then loosely by DFT, which in a few left the potential's cell as it was.", "In our tests the cohesive energies of 22 transition metals missed by 0.4 eV per atom on average, and a compound carries its elements' errors in proportion.", "The states at the Fermi level are averaged over about 0.1 eV.", "A label such as Rb1 counts that element's sites, in the structure's order.", "The formation energy is relative to bcc Rb, hcp Sc (ferromagnetic in r²SCAN+rVV10, unlike the real metal; the moments lower that metal by about 40 meV per Sc atom), hcp Hf and trigonal Te.", "Our list of phases has no other structure of this formula, so none was compared."], "values": {"formation_energy_eV_per_atom": -1.326, "energy_above_hull_meV_per_atom": 21, "cohesive_energy_eV_per_atom": 4.05, "band_gap_eV": 0.0, "states_at_fermi_level_per_eV_per_atom": 0.45, "unenhanced_sommerfeld_coefficient_mJ_per_K2_per_mol_of_atoms": 1.06, "density_g_per_cm3": 5.41, "volume_Å3_per_atom": 33.02, "magnetic_order": "none", "formation_energy_with_spin_orbit_eV_per_atom": -1.319, "band_gap_with_spin_orbit_eV": 0.0, "states_at_fermi_level_with_spin_orbit_per_eV_per_atom": 0.44, "dimensions_of_bonding": 3, "is_polar": false, "nearest_neighbours_Å": {"Hf–Te": 2.92, "Sc–Te": 2.96, "Rb–Te": 3.56}, "neighbours": {"Rb1": "6 Te (4 at 3.56 and 2 at 3.58 Å)", "Rb2": "6 Te (2 at 3.56 and 4 at 3.57 Å)", "Sc": "6 Te at 2.96 Å [ScTe₆ octahedron]", "Hf": "6 Te (4 at 2.92 and 2 at 2.93 Å) [HfTe₆ octahedron]", "Te1": "1 Hf at 2.93 Å, 2 Sc at 2.96 Å and 3 Rb (2 at 3.57 and 1 at 3.58 Å)", "Te2": "1 Hf at 2.92 Å, 2 Sc at 2.96 Å and 3 Rb (2 at 3.56 and 1 at 3.57 Å)"}, "lowest_mixture_of_other_formulas": [{"formula": "RbScTe2", "space_group": "R-3m", "share_of_atoms": 0.667, "formation_energy_eV_per_atom": -1.474, "structure_is_by_analogy": true}, {"formula": "Rb2HfTe3", "space_group": "P2_1/c", "share_of_atoms": 0.222, "formation_energy_eV_per_atom": -1.182, "structure_is_by_analogy": true}, {"formula": "RbHf2Te4", "space_group": "C2/m", "share_of_atoms": 0.065, "formation_energy_eV_per_atom": -1.056, "structure_is_from": "Alexandria"}, {"formula": "Hf3Te2", "space_group": "I4/mmm", "share_of_atoms": 0.046, "formation_energy_eV_per_atom": -0.709, "structure_is_from": "the Materials Project"}], "energy_above_that_mixture_meV_per_atom": 21}, "structure": {"cell": {"a": 7.359, "b": 12.747, "c": 8.797, "beta": 106.19}, "sites": [["Rb", "2a", 0, 0, 0], ["Rb", "4g", 0, 0.3315, 0], ["Sc", "4h", 0, 0.1664, 0.5], ["Hf", "2d", 0, 0.5, 0.5], ["Te", "4i", 0.2355, 0, 0.694], ["Te", "8j", 0.2291, 0.3353, 0.6932]], "relaxed_in": "r²SCAN+rVV10", "before_relaxation": {"source": "a calculated one from the Alexandria database", "space_group": "C2/m", "cell": {"a": 7.426, "b": 12.864, "c": 8.898, "beta": 106.15}, "sites": [["Rb", "2a", 0, 0, 0], ["Rb", "4g", 0, 0.3318, 0], ["Sc", "4h", 0, 0.1664, 0.5], ["Hf", "2d", 0, 0.5, 0.5], ["Te", "4i", 0.2351, 0, 0.692], ["Te", "8j", 0.2282, 0.3355, 0.6913]]}}, "notes_on_the_results": {"notes": ["Through its 6 Te, Sc shares edges with 3 Sc and 3 Hf. Through its 6 Te, Hf shares edges with 6 Sc. That count leaves out Rb.", "No lower state came from starting with parallel or opposed spins. The first, coarse run had moments, which died in the relaxation.", "Its Fermi level lies about 0.3 eV above a gap of about 1.0 eV, with 1 electron between them for every 12 atoms."], "on_the_method": {"known_error": "On compounds with a large volume per atom in our tests, it missed measured formation enthalpies by 0.06 eV per atom and volumes by 1.7% on average. Its competing phases and elements may have used any of our builds. Put on one zero, their energies agreed within 0.13 meV per atom in nine of ten, but about one magnetic run in fifty ended in another state."}}, "run_times": {"relaxation_and_ground_state": ["The learned potential PET-MAD, first guess at the structure, which DFT may not use (12 atoms): 12 s on 4 vCPUs (AMD EPYC).", "r²SCAN+rVV10 single point (12 atoms, 3×3×3 k-mesh, spin-polarised): 25 s on 4 vCPUs (Intel Xeon).", "r²SCAN+rVV10 single point, 12 runs: from 6 s (12 atoms, 96 k-points, light settings) to 63 s (24 atoms, 48 k-points, spin-polarised, light settings) on 16 vCPUs, summing to 5.0 min.", "r²SCAN+rVV10 relaxation, 2 runs (12 atoms, 100 k-points, spin-polarised, 5 steps): 33 to 45 s each on 16 vCPUs (Intel Xeon).", "r²SCAN+rVV10 single point with band energies (12 atoms, 108 k-points, bands at 196 k-points): 26 s on 16 vCPUs (Intel Xeon).", "r²SCAN+rVV10 single point with density of states (12 atoms, 48 k-points, 384-point k-mesh for the density of states): 13 s on 16 vCPUs (Intel Xeon).", "r²SCAN+rVV10+SOC single point with density of states (12 atoms, 48 k-points, 384-point k-mesh for the density of states): 64 s on 16 vCPUs (Intel Xeon).", "Together these used 2.2 vCPU-hours."]}}